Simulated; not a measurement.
{"formula": "Sr2CaAs2", "space_group": "Ibam", "property": "effective masses", "method": {"name": "r²SCAN+rVV10 without spin–orbit coupling or phonons, as the bare bands' conductivity masses, averaged over each edge's carriers at 300 K", "program": "The DFT code and BoltzTraP2 26.3.1", "known_error": "In our tests against HSE06 with spin–orbit coupling, r²SCAN's mean masses were 8% off for the electrons of 12 semiconductors and 13% off for the holes of nine, which were mostly too light."}, "notes": ["A carrier's mass is the harmonic mean over directions.", "The distance to the next band is the least at one k-point, among the states within 0.1 eV of the edge.", "Coordinates of k are in the reciprocal axes of the conventional cell.", "The remaining notes are on the crystal's structure and ground state.", "The gap in r²SCAN+rVV10 is typically 20 to 30% too narrow, by our tests."], "caution": "The crystal's structure or ground state is in some doubt; see the notes after the results.", "structure": {"cell": {"a": 7.843, "b": 12.168, "c": 6.66}, "sites": [["Sr", "8j", 0.1412, 0.3538, 0], ["Ca", "4a", 0, 0, 0.25], ["As", "8j", 0.2485, 0.1109, 0]], "relaxed_in": "r²SCAN+rVV10", "starting_structure": "a calculated one from the Alexandria database"}, "values": {"electron_mass_mₑ": 0.25, "electron_masses_by_direction_mₑ": {"along a": 0.21, "along c": 0.22, "along b": 0.38}, "electron_density_of_states_mass_mₑ": 0.25, "effective_density_of_conduction_states_at_300_K_per_cm3": 3.2e+18, "conduction_bottom_at": "Γ", "distance_to_the_next_conduction_band_eV": 0.07, "hole_mass_mₑ": 0.68, "hole_masses_by_direction_mₑ": {"along b": 0.4, "along c": 0.57, "along a": 5.5}, "hole_density_of_states_mass_mₑ": 1.0, "effective_density_of_valence_states_at_300_K_per_cm3": 2.5e+19, "valence_top_at": "zone-boundary point k = (0, 1, 0)", "distance_to_the_next_valence_band_eV": 0.08}, "ground_state": {"method": "r²SCAN+rVV10", "program": "dft", "energy_above_hull_meV_per_atom": 56, "magnetic_order": "none"}, "notes_on_the_results": {"notes": ["The remaining notes are on the crystal's structure and ground state.", "Learned potentials relaxed some other structures of this formula and put them higher, and DFT didn't calculate them, so one may still be lower."]}, "run_times": {"this_property": ["r²SCAN+rVV10 single point with band energies (10 atoms, 32 k-points, bands at 38 k-points): 18 s on 4 vCPUs (AMD EPYC).", "r²SCAN+rVV10 single point with band energies, 5 runs (10 atoms, 32 k-points): from 12 s (bands at 320 k-points) to 19 s (bands at 193 k-points) on 16 vCPUs (AMD EPYC), summing to 79 s.", "BoltzTraP2, band interpolation and Boltzmann transport (10 atoms, 5 bands, 704 irreducible k-points): 16 s on 4 vCPUs (Intel Xeon).", "Together these used 23 vCPU-minutes."]}}